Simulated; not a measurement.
{"series": "A molecule breaks one of its bonds on a bare surface (the surface: bare diamond(100), with symmetric dimers (2×1))", "what_changes": "the etchant", "about": "These values are gathered from the members' own records, and the series may have further members that aren't given here. A pair of members is compared in the methods that have both. The methods disagree on it if two put it in opposite orders, each by more than any stated margin, and it's otherwise too close to tell if one is within that margin. Signs are counted likewise. A percentage is null where the mean size is within the margin. Agreement between methods doesn't show that they're right.", "quantities": [{"quantity": "the barrier from the lowest earlier minimum on the surface to the saddle, in eV", "methods_and_checks": ["Plane-wave PAW DFT on slabs in VASP 6.6.1, with no zero-point terms. A learned potential proposed the structures, r²SCAN+rVV10 converged them, and any other method is a single point on those. This sort of step hasn't been checked against measurements. Where 17 saddles from the same search were set against experiments, mostly for small molecules on silicon and metals, r²SCAN+rVV10's energy from the gas was off by 0.38 eV on average (70% of their mean size), and too low in 16. These checks, and any counts of repeated searches, are from calculations in our DFT code, another code. The quickest 26 of 28 steps that were searched afresh in both codes had the same sort of outcome, though in one a search found only a part of the path. Their r²SCAN+rVV10 barriers and other energies differed by a mean 0.018 eV (under 2%), and by at most 0.05 eV but for two reaction energies (0.13 and 0.28 eV), whose searches probably found different products. The other 2 weren't compared. RPBE has no dispersion term, so can put a state that dispersion binds, as it does a large adsorbed molecule, far too high. The methods' agreement is therefore also counted without it."], "members": [{"member": "CCl₄", "note": "Its own record lists a doubt. Its path leads to CCl₃ (near the surface, with no covalent bond to it) + Cl (on 1 C), in a form 2.13 eV above the lowest product found in r²SCAN+rVV10. The barrier to that one wasn't calculated.", "r²SCAN+rVV10": 0.3, "HSE06-D3(BJ)": 0.5, "rev-vdW-DF2": 0.36, "RPBE": 0.48}, {"member": "CF₄", "note": "Its own record lists a doubt. Its path leads to CF₃ (on 1 C) + F (on 1 C), in a form 0.72 eV above the lowest product found in r²SCAN+rVV10. The barrier to that one wasn't calculated.", "r²SCAN+rVV10": 2.02, "HSE06-D3(BJ)": 2.31, "rev-vdW-DF2": 1.93, "RPBE": 1.97}, {"member": "CHF₃", "note": "Its own record lists a doubt. At its highest saddle the molecule is also losing an H, so that isn't the saddle of the named bond's plain splitting. Its path leads to CF₂ (near the surface, with no covalent bond to it) + F (on 1 C) + H (on 1 C), in a form 2.47 eV above the lowest product found in r²SCAN+rVV10. The barrier to that one wasn't calculated.", "r²SCAN+rVV10": 1.71, "HSE06-D3(BJ)": 1.85, "rev-vdW-DF2": 1.66, "RPBE": 1.85}, {"member": "COF₂", "note": "No path was found."}, {"member": "F₂", "note": "A path with no barrier was found."}, {"member": "NF₃", "note": "Its own record lists a doubt. Its path leads to F (on 1 C) + NF₂ (near the surface, with no covalent bond to it), in a form 2.39 eV above the lowest product found in r²SCAN+rVV10. The barrier to that one wasn't calculated.", "r²SCAN+rVV10": 0.32, "HSE06-D3(BJ)": 0.63, "rev-vdW-DF2": 0.26, "RPBE": 0.42}, {"member": "O₂", "note": "A path with no barrier was found."}, {"member": "SF₆", "note": "Its own record lists a doubt. Its path leads to F (on 1 C) + SF₅ (on 1 C), in a form 0.94 eV above the lowest product found in r²SCAN+rVV10. The barrier to that one wasn't calculated.", "r²SCAN+rVV10": 0.93, "HSE06-D3(BJ)": 1.3, "rev-vdW-DF2": 0.73, "RPBE": 0.84}, {"member": "XeF₂", "note": "Its own record lists a doubt. Its path leads to F (on 1 C) + XeF (on 1 C), in a form 0.66 eV above the lowest product found in r²SCAN+rVV10. The barrier to that one wasn't calculated.", "r²SCAN+rVV10": 0.11, "HSE06-D3(BJ)": 0.27, "rev-vdW-DF2": 0.05, "RPBE": -0.05}], "agreement": {"margin": 0.03, "all methods but RPBE": {"on_each_member's_sign": {"agree": 6, "disagree": 0}, "on_each_pair's_order": {"agree": 14, "disagree": 1}}, "all methods": {"on_each_member's_sign": {"agree": 5, "disagree": 1}, "on_each_pair's_order": {"agree": 14, "disagree": 1}}, "HSE06-D3(BJ) against r²SCAN+rVV10": {"on_each_member's_sign": {"agree": 6, "disagree": 0}, "on_each_pair's_order": {"agree": 14, "disagree": 0, "too_close_to_tell": 1}, "mean_difference": 0.245, "mean_absolute_difference_as_percent_of_the_mean_size": 27.3, "mean_absolute_difference_in_changes_between_members_as_percent_of_their_mean_size": 11.7}, "rev-vdW-DF2 against r²SCAN+rVV10": {"on_each_member's_sign": {"agree": 6, "disagree": 0}, "on_each_pair's_order": {"agree": 14, "disagree": 0, "too_close_to_tell": 1}, "mean_difference": -0.0667, "mean_absolute_difference_as_percent_of_the_mean_size": 9.6, "mean_absolute_difference_in_changes_between_members_as_percent_of_their_mean_size": 9.9}, "RPBE against r²SCAN+rVV10": {"on_each_member's_sign": {"agree": 5, "disagree": 1}, "on_each_pair's_order": {"agree": 14, "disagree": 0, "too_close_to_tell": 1}, "mean_difference": 0.02, "mean_absolute_difference_as_percent_of_the_mean_size": 13.4, "mean_absolute_difference_in_changes_between_members_as_percent_of_their_mean_size": 17.7}}}, {"quantity": "the largest rise on the whole way from the reactants to the products, any desorption included, in eV", "methods_and_checks": ["Plane-wave PAW DFT on slabs in VASP 6.6.1, with no zero-point terms. A learned potential proposed the structures, r²SCAN+rVV10 converged them, and any other method is a single point on those. This sort of step hasn't been checked against measurements. Where 17 saddles from the same search were set against experiments, mostly for small molecules on silicon and metals, r²SCAN+rVV10's energy from the gas was off by 0.38 eV on average (70% of their mean size), and too low in 16. These checks, and any counts of repeated searches, are from calculations in our DFT code, another code. The quickest 26 of 28 steps that were searched afresh in both codes had the same sort of outcome, though in one a search found only a part of the path. Their r²SCAN+rVV10 barriers and other energies differed by a mean 0.018 eV (under 2%), and by at most 0.05 eV but for two reaction energies (0.13 and 0.28 eV), whose searches probably found different products. The other 2 weren't compared. RPBE has no dispersion term, so can put a state that dispersion binds, as it does a large adsorbed molecule, far too high. The methods' agreement is therefore also counted without it."]}, {"quantity": "the saddle's energy from the gas, in eV", "methods_and_checks": ["Plane-wave PAW DFT on slabs in VASP 6.6.1, with no zero-point terms. A learned potential proposed the structures, r²SCAN+rVV10 converged them, and any other method is a single point on those. This sort of step hasn't been checked against measurements. Where 17 saddles from the same search were set against experiments, mostly for small molecules on silicon and metals, r²SCAN+rVV10's energy from the gas was off by 0.38 eV on average (70% of their mean size), and too low in 16. These checks, and any counts of repeated searches, are from calculations in our DFT code, another code. The quickest 26 of 28 steps that were searched afresh in both codes had the same sort of outcome, though in one a search found only a part of the path. Their r²SCAN+rVV10 barriers and other energies differed by a mean 0.018 eV (under 2%), and by at most 0.05 eV but for two reaction energies (0.13 and 0.28 eV), whose searches probably found different products. The other 2 weren't compared. RPBE has no dispersion term, so can put a state that dispersion binds, as it does a large adsorbed molecule, far too high. The methods' agreement is therefore also counted without it."], "members": [{"member": "CCl₄", "note": "Its own record lists a doubt. Its path leads to CCl₃ (near the surface, with no covalent bond to it) + Cl (on 1 C), in a form 2.13 eV above the lowest product found in r²SCAN+rVV10. The barrier to that one wasn't calculated.", "r²SCAN+rVV10": -0.11, "HSE06-D3(BJ)": 0.13, "rev-vdW-DF2": -0.01, "RPBE": 0.7}, {"member": "CF₄", "note": "Its own record lists a doubt. Its path leads to CF₃ (on 1 C) + F (on 1 C), in a form 0.72 eV above the lowest product found in r²SCAN+rVV10. The barrier to that one wasn't calculated.", "r²SCAN+rVV10": 1.77, "HSE06-D3(BJ)": 2.17, "rev-vdW-DF2": 1.74, "RPBE": 2.12}, {"member": "CHF₃", "note": "Its own record lists a doubt. At its highest saddle the molecule is also losing an H, so that isn't the saddle of the named bond's plain splitting. Its path leads to CF₂ (near the surface, with no covalent bond to it) + F (on 1 C) + H (on 1 C), in a form 2.47 eV above the lowest product found in r²SCAN+rVV10. The barrier to that one wasn't calculated.", "r²SCAN+rVV10": 1.43, "HSE06-D3(BJ)": 1.67, "rev-vdW-DF2": 1.44, "RPBE": 1.99}, {"member": "COF₂", "note": "No path was found."}, {"member": "F₂", "note": "A path with no barrier was found."}, {"member": "NF₃", "note": "Its own record lists a doubt. Its path leads to F (on 1 C) + NF₂ (near the surface, with no covalent bond to it), in a form 2.39 eV above the lowest product found in r²SCAN+rVV10. The barrier to that one wasn't calculated.", "r²SCAN+rVV10": 0.12, "HSE06-D3(BJ)": 0.53, "rev-vdW-DF2": 0.11, "RPBE": 0.52}, {"member": "O₂", "note": "A path with no barrier was found."}, {"member": "SF₆", "note": "Its own record lists a doubt. Its path leads to F (on 1 C) + SF₅ (on 1 C), in a form 0.94 eV above the lowest product found in r²SCAN+rVV10. The barrier to that one wasn't calculated.", "r²SCAN+rVV10": 0.65, "HSE06-D3(BJ)": 1.09, "rev-vdW-DF2": 0.52, "RPBE": 0.97}, {"member": "XeF₂", "note": "Its own record lists a doubt. Its path leads to F (on 1 C) + XeF (on 1 C), in a form 0.66 eV above the lowest product found in r²SCAN+rVV10. The barrier to that one wasn't calculated.", "r²SCAN+rVV10": -0.27, "HSE06-D3(BJ)": -0.05, "rev-vdW-DF2": -0.28, "RPBE": 0.16}], "agreement": {"margin": 0.03, "all methods but RPBE": {"on_each_member's_sign": {"agree": 5, "disagree": 1}, "on_each_pair's_order": {"agree": 15, "disagree": 0}}, "all methods": {"on_each_member's_sign": {"agree": 4, "disagree": 2}, "on_each_pair's_order": {"agree": 14, "disagree": 1}}, "HSE06-D3(BJ) against r²SCAN+rVV10": {"on_each_member's_sign": {"agree": 5, "disagree": 1}, "on_each_pair's_order": {"agree": 15, "disagree": 0}, "mean_difference": 0.325, "mean_absolute_difference_as_percent_of_the_mean_size": 44.8, "mean_absolute_difference_in_changes_between_members_as_percent_of_their_mean_size": 11.5}, "rev-vdW-DF2 against r²SCAN+rVV10": {"on_each_member's_sign": {"agree": 5, "disagree": 0, "too_close_to_tell": 1}, "on_each_pair's_order": {"agree": 15, "disagree": 0}, "mean_difference": -0.0117, "mean_absolute_difference_as_percent_of_the_mean_size": 6.7, "mean_absolute_difference_in_changes_between_members_as_percent_of_their_mean_size": 8.3}, "RPBE against r²SCAN+rVV10": {"on_each_member's_sign": {"agree": 4, "disagree": 2}, "on_each_pair's_order": {"agree": 14, "disagree": 1}, "mean_difference": 0.478, "mean_absolute_difference_as_percent_of_the_mean_size": 66.0, "mean_absolute_difference_in_changes_between_members_as_percent_of_their_mean_size": 20.3}}}, {"quantity": "the adsorption energy, in eV", "methods_and_checks": ["Plane-wave PAW DFT on slabs in VASP 6.6.1, with no zero-point terms. A learned potential proposed the structures, r²SCAN+rVV10 converged them, and any other method is a single point on those. This sort of step hasn't been checked against measurements. Where 17 saddles from the same search were set against experiments, mostly for small molecules on silicon and metals, r²SCAN+rVV10's energy from the gas was off by 0.38 eV on average (70% of their mean size), and too low in 16. These checks, and any counts of repeated searches, are from calculations in our DFT code, another code. The quickest 26 of 28 steps that were searched afresh in both codes had the same sort of outcome, though in one a search found only a part of the path. Their r²SCAN+rVV10 barriers and other energies differed by a mean 0.018 eV (under 2%), and by at most 0.05 eV but for two reaction energies (0.13 and 0.28 eV), whose searches probably found different products. The other 2 weren't compared. RPBE has no dispersion term, so can put a state that dispersion binds, as it does a large adsorbed molecule, far too high. The methods' agreement is therefore also counted without it."]}, {"quantity": "the reaction energy, in eV", "methods_and_checks": ["Plane-wave PAW DFT on slabs in VASP 6.6.1, with no zero-point terms. A learned potential proposed the structures, r²SCAN+rVV10 converged them, and any other method is a single point on those. This sort of step hasn't been checked against measurements. Where 17 saddles from the same search were set against experiments, mostly for small molecules on silicon and metals, r²SCAN+rVV10's energy from the gas was off by 0.38 eV on average (70% of their mean size), and too low in 16. These checks, and any counts of repeated searches, are from calculations in our DFT code, another code. The quickest 26 of 28 steps that were searched afresh in both codes had the same sort of outcome, though in one a search found only a part of the path. Their r²SCAN+rVV10 barriers and other energies differed by a mean 0.018 eV (under 2%), and by at most 0.05 eV but for two reaction energies (0.13 and 0.28 eV), whose searches probably found different products. The other 2 weren't compared. RPBE has no dispersion term, so can put a state that dispersion binds, as it does a large adsorbed molecule, far too high. The methods' agreement is therefore also counted without it. A member's note names its product. In a plain one just one of the gas's bonds has parted, no halogen has taken the site of one of the surface's anions, and no two of those have bonded. A product that has reacted further can lie far lower, and so doesn't compare with plain ones."]}]}